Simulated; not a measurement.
{"formula": "TlI", "space_group": "Pm-3m", "property": "the optical frequencies, with the atoms that move in each", "method": {"name": "lattice dynamics at Γ, starting from the crystal as relaxed in r²SCAN+D4", "program": "our DFT code", "run_in": "r²SCAN+D4", "as_run": ["Our DFT code calculated the vibrations at Γ from displacements in r²SCAN+D4, for the relaxed crystal."], "in_general": "The harmonic frequencies at the zone centre of the primitive cell are calculated in the ground state's own method and magnetic order, for a metal or an insulator. They leave out the longitudinal shift, anharmonicity and the rest of the zone, so they can't show that a crystal is stable. Against 15 or more crystals' measurements, r²SCAN's and HSE06's highest frequency was typically 2 or 3% off, more if soft. Our DFT code gives the force constants, or VASP the forces on displaced atoms, from which our own scripts take them. The scripts impose the crystal's symmetry and the acoustic sum rule, and find the modes."}, "notes": ["Our DFT code calculated the vibrations at Γ from displacements in r²SCAN+D4, for the relaxed crystal."], "structure": {"cell": {"a": 4.245}, "sites": [["Tl", "1a", 0, 0, 0], ["I", "1b", 0.5, 0.5, 0.5]], "relaxed_in": "r²SCAN+D4", "starting_structure": "a calculated one from the Materials Project"}, "values": {"lowest_optical_vibration_at_Γ_in_cm⁻¹": 25, "highest_vibration_at_Γ_without_the_longitudinal_shift_in_cm⁻¹": 25}, "notes_on_the_results": {"notes": ["Optical vibrations at Γ in cm⁻¹: 25 (×3). Its kinetic energy is 62% I and 38% Tl. In a polar crystal these are the transverse frequencies.", "Each element's frequency in cm⁻¹, if one of its atoms moved in every primitive cell, all in step, with the other atoms held, as a root mean square over sites and directions: Tl 15 and I 19. The root mean square of all the frequencies at Γ, with the three acoustic ones as zero, is 17 cm⁻¹."]}, "run_times": {"this_calculation": ["Our DFT code, r²SCAN+D4 finite-difference Γ-point phonons with their ground state (2 atoms, 256 k-points): 19 s on 4 vCPUs (Intel Xeon)."]}}